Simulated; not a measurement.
{"formula": "Sn5(BF4)F9", "space_group": "P2_1/c", "property": "point defect", "of": {"defect": "Be on B's site"}, "method": {"name": "DD-RSH-CAM supercell at one k-point, with the atoms held where r²SCAN+rVV10 left them after a search in PBEsol, and corrected for its size", "program": "VASP 6.6.1, with our DFT code for the band gap and the permittivities, and pydefect 0.10.1 for the correction", "known_error": "Four deep acceptors' levels were 0.4 to 1.2 eV deeper than measured."}, "notes": ["Charges from +1 to −1 were calculated, in a supercell of 152 atoms whose images lie 13.8 Å apart. There, at one mean-value k-point, away from Γ, VASP relaxed nine defect structures with PBEsol, and then, with r²SCAN+rVV10, the best at each charge that the defect held. A relaxation stops, often at its first step in the second functional, once it is predicted to gain under 4 meV more in the first or 8 meV in the second, and that gain is counted. One that runs out of steps may have up to 50 meV left. The size correction (after Kumagai and Oba) uses a static permittivity of 10.8 to 17.4 by axis.", "VASP then ran DD-RSH-CAM on four of the defect's structures and on the perfect cell, with the atoms held. Those are the states that were stable in r²SCAN or might become so, and the hybrid hasn't tested any other charge. The valence-band top is the perfect cell's highest level, moved by r²SCAN's step from its k-point to the true top, and the gap of 6.5 eV is DD-RSH-CAM's by our DFT code. These values leave out spin–orbit coupling, which narrows the ground state's gap by 0.03 eV. DD-RSH-CAM's share of exact exchange falls from 100% at short range to 34% at long range, which is the inverse of the crystal's electronic permittivity, and is half way between at 0.4 Å.", "This Be has no valence electron left to give once the defect's charge is −1, so at +1 the further holes are on the host's atoms. Only the nearest neighbours are listed, so longer bonds may be left out.", "In our tests on seven alkali halides, DD-RSH-CAM's gap was within 0.45 eV of the measured one in five, and 0.8 and 1.3 eV too wide in the two fluorides. So this gap may be too wide, and levels may lie nearer one edge or both than is given.", "The remaining notes are on the crystal's structure and ground state.", "The gap of a halide in r²SCAN+rVV10 is typically 25 to 35% too narrow, by our tests."], "caution": "Some of these results are doubtful; see the notes after them.", "structure": {"cell": {"a": 13.453, "b": 7.546, "c": 13.801, "beta": 119.36}, "sites": [["Sn", "4e", 0.0517, 0.109, 0.3423], ["Sn", "4e", 0.1251, 0.5961, 0.5054], ["Sn", "4e", 0.2348, 0.084, 0.6811], ["Sn", "4e", 0.2982, 0.6096, 0.8183], ["Sn", "4e", 0.3791, 0.16, 0.9984], ["B", "4e", 0.4237, 0.6989, 0.1328], ["F", "4e", 0.0132, 0.1396, 0.9541], ["F", "4e", 0.078, 0.0908, 0.6834], ["F", "4e", 0.1179, 0.0162, 0.5026], ["F", "4e", 0.1452, 0.6229, 0.8242], ["F", "4e", 0.1934, 0.0307, 0.1639], ["F", "4e", 0.2017, 0.6952, 0.176], ["F", "4e", 0.2266, 0.1545, 0.0014], ["F", "4e", 0.2713, 0.1677, 0.3666], ["F", "4e", 0.3038, 0.5249, 0.3711], ["F", "4e", 0.3645, 0.6373, 0.6088], ["F", "4e", 0.3555, 0.5749, 0.0509], ["F", "4e", 0.445, 0.6388, 0.2362], ["F", "4e", 0.4741, 0.2244, 0.3688]], "relaxed_in": "r²SCAN+rVV10", "starting_structure": "a calculated one from the Materials Project"}, "values": {"host_band_gap_eV": 6.48, "stable_charges": [1, -1], "transition_levels": [{"charges": "+1/-1", "above_valence_band_eV": 2.75, "below_conduction_band_eV": 3.73}]}, "ground_state": {"method": "r²SCAN+rVV10", "program": "our DFT code", "energy_above_hull_meV_per_atom": 0, "magnetic_order": "none"}, "notes_on_the_results": {"notes": ["As the Fermi level rises through the gap, the defect's charge goes from +1 to −1. (+1/−1) lies 2.75 eV above the valence-band top and 3.73 eV below the conduction-band bottom. It takes more than one electron at once (negative U), and there the charge 0 lies 0.75 eV higher.", "Counting from the valence-band top, the study from r²SCAN+rVV10's energies, in HSE06's gap of 4.9 eV, has (+1/0) unsettled at 1.44 eV; (0/−1) at 1.72 eV. That puts (0/−1) 3.21 eV below HSE06's conduction-band bottom. That study's energy at a charge of 0 isn't plain r²SCAN's, whose self-interaction tends to spread a carrier. The trapped hole's energy is taken from its orbital, as calculated in the same structure without that carrier.", "At a charge of −1, it has 4 F at 1.54 to 1.60 Å, where B had 4 F at 1.39 to 1.42 Å, and lies 0.3 Å off the site. At a charge of +1, it has 4 F at 1.51 to 1.71 Å, where B had 4 F at 1.39 to 1.42 Å, and lies 0.5 Å off the site, and one F atom has moved 2.4 Å off its site.", "At a charge of +1, DD-RSH-CAM leaves a force of 1.5 eV/Å, net of any in the perfect cell, on an atom, so that state might gain up to some tenths of an eV by relaxing. With self-interaction taken out, the study in r²SCAN traps a hole 1.72 eV from the valence-band top, at a charge of 0. Methods can differ by half an eV or more on such a carrier, even on one structure.", "At a charge of +1 at least one starting structure didn't settle, or rearranged the whole cell, and is left out.", "The remaining notes are on the crystal's structure and ground state.", "The crystal's relaxation moved far from the starting structure."]}, "run_times": {"this_property": ["Our DFT code, r²SCAN DFPT permittivity and Born charges with their ground state (76 atoms, 9 k-points, further k-points of its own for the field's response): 2.4 min on 16 vCPUs (Intel Xeon).", "Our DFT code, RPA@r²SCAN dielectric matrix at one q-point with its ground state (76 atoms, 1 k-point, 5,094 empty bands, 100 eV screening cutoff): 14 min on 16 vCPUs (Intel Xeon).", "Our DFT code, DD-RSH-CAM single point (76 atoms, 9 k-points): 21 min on 32 vCPUs (Intel Xeon).", "Our DFT code, DD-RSH-CAM's screened stand-in single point with band energies (76 atoms, 9 k-points, bands at 3 k-points): 45 min on 32 vCPUs (Intel Xeon).", "Our DFT code, r²SCAN single point, 2 runs (76 atoms): 9 s (9 k-points) and 35 s (45 k-points) on 16 vCPUs (AMD EPYC).", "Our DFT code, r²SCAN single point with band energies, 4 runs (76 atoms): from 26 s (24 k-points, bands at 4 k-points) to 70 s (9 k-points, bands at 52 k-points) on 16 vCPUs (AMD EPYC), summing to 3.1 min.", "Our DFT code, HSE06 single point with band energies (76 atoms, 9 k-points, bands at 3 k-points): 11 min on 32 vCPUs (AMD EPYC).", "Our DFT code, r²SCAN DFPT Γ-point phonons, permittivity and Born charges with their ground state (76 atoms, 9 k-points, further k-points of its own for the field's response): 6.0 min on 16 vCPUs (AMD EPYC).", "pydefect, finite-size charge corrections, 20 runs: 2 to 3 s each on 4 vCPUs, summing to 48 s.", "Its runs, timed or not, include those on the perfect crystal, and the semilocal search for the defect's structures."]}}